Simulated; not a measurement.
{"formula": "BaZrWN4", "space_group": "P2_1/m", "property": "band gap", "method": {"name": "HSE06, without phonons or spin–orbit coupling, but for the values that name the coupling", "program": "dft", "known_error": "In our tests on 150 semiconductors to which it gave 1 to 4 eV, HSE06 missed the measured gap by 0.3 eV on average, and was up to about 1 eV too narrow in ionic ones."}, "notes": ["HSE06's band edges were sought on its k-mesh, at points where the ground state's bands lie at or near their edges, and where its own levels pointed to a narrower gap. So a place that symmetry doesn't fix is usually taken from those bands, and is only rough.", "The change that spin–orbit coupling makes to the gap is from HSE06 made self-consistent with it.", "Coordinates of k are in the reciprocal axes of the conventional cell."], "values": {"band_gap_eV": 2.84, "gap_type": "indirect", "valence_top_at": "zone-boundary point k = (0.5, 0, 0)", "conduction_bottom_at": "near k = (0.31, 0, 0.02)", "least_direct_gap_eV": 2.87, "least_direct_gap_at": "near k = (0.36, 0, 0)", "band_gap_with_spin_orbit_eV": 2.84, "gap_type_with_spin_orbit": "indirect, but nearly direct", "least_direct_gap_with_spin_orbit_eV": 2.86}, "structure": {"cell": {"a": 5.772, "b": 5.906, "c": 7.399, "beta": 108.72}, "sites": [["Ba", "2e", 0.2191, 0.25, 0.4386], ["Zr", "2e", 0.3191, 0.25, 0.9673], ["W", "2e", 0.7728, 0.25, 0.8462], ["N", "2e", 0.001, 0.25, 0.077], ["N", "2e", 0.9729, 0.25, 0.6933], ["N", "4f", 0.4559, 0.5122, 0.177]], "relaxed_in": "r²SCAN", "starting_structure": "a calculated one from the Alexandria database"}, "ground_state": {"method": "r²SCAN", "program": "dft", "energy_above_hull_meV_per_atom": 52, "band_gap_eV": 2.2, "band_gap_with_spin_orbit_eV": 2.2, "magnetic_order": "none"}, "notes_on_the_results": {"notes": ["At their nearest, the two edges' k-points lie 0.22 Å⁻¹ apart."]}, "run_times": {"this_property": ["HSE06 single point with band energies, 2 runs (14 atoms): 14 s (3×3×3 k-mesh, bands at 3 k-points) and 15 s (40 k-points, bands at 5 k-points) on 16 vCPUs (AMD EPYC).", "HSE06+SOC single point with band energies (14 atoms, 3×3×3 k-mesh, bands at 3 k-points): 83 s on 16 vCPUs (AMD EPYC).", "Together these used 30 vCPU-minutes."]}}